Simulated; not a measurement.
{"formula": "Cr5Se8", "space_group": "C2/m", "property": "orbital make-up of the electronic states", "method": {"name": "r²SCAN, with Löwdin's projections of the states", "program": "our DFT code", "known_error": "In our tests on 61 crystals, our DFT code and VASP agreed within 0.05 eV on a centre and 1 point on a share nine times in ten, but another choice of orbitals often changes a share by 10 to 60% of itself, and typically moves a centre by 0.1 eV, or by 0.3 for an early metal's d and 0.7 for a metal's p."}, "notes": ["Our DFT code projects the states on free atoms' orbitals, made orthogonal by Löwdin's method, and our own script averages over energy, so counts and shares are approximate.", "A shell's centre is the mean energy of the middle 80% of its filled states, over all its element's atoms, and its marks are the means around their 10% and 90% points. Its count includes its share of the bonds, so a formally empty shell has one too.", "Energies are from the Fermi level, and states are counted down to −17 eV. A shell may have gaps between its marks, so its centre is a mean and needn't be a level. Weight in a distant band can pull a mark far out, and the centre too.", "Densities of states are of both spins, and are converged to about 5%, except beside narrow peaks and in dips. Those at the Fermi level are averaged over about 0.1 eV, so beside a steep edge they take in its tail.", "The rest of the states lies in shells that aren't named, such as most elements' outer s, or in no orbital, as between the atoms. Most metals' empty p shells aren't projected on, so their neighbours' counts and shares take in part of that weight.", "These states are calculated without spin–orbit coupling, which would split Se 4p.", "The remaining notes are on the crystal's structure and ground state.", "Without a U, r²SCAN can turn an insulating sulfide or selenide with moments into a metal, as r²SCAN did GaV₄S₈ in our tests, though most such metals had no gap in HSE06 either.", "r²SCAN can give a metal moments that are too large, or that the real one lacks, and can choose the wrong order.", "r²SCAN's large moments on Cr made several metals' volumes over 5% too large in our tests."], "caution": "The crystal's structure or ground state is in some doubt; see the notes after the results.", "values": {"filled_shells": {"Cr 3d": {"electrons_per_atom": 4.8, "centre_eV": -2.09, "lower_mark_eV": -4.7, "upper_mark_eV": -0.7}, "Se 4p": {"electrons_per_atom": 4.5, "centre_eV": -2.79, "lower_mark_eV": -4.8, "upper_mark_eV": -0.8}}, "states_at_the_fermi_level_per_eV_per_atom": 0.2, "mean_states_per_eV_per_atom_in_ranges_from_the_fermi_level": {"−1.5 to 0 eV": 0.85, "−0.3 to 0 eV": 0.35, "0 to 0.3 eV": 0.18, "0 to 1.5 eV": 0.16}, "shares_at_the_fermi_level_percent": {"Se 4p": 69, "Cr 3d": 28, "the rest": 4}, "states_at_the_fermi_level_per_eV_per_atom_of_its_element": {"Cr 3d": 0.14, "Se 4p": 0.22}}, "structure": {"cell": {"a": 18.849, "b": 3.613, "c": 9.033, "beta": 104.08}, "sites": [["Cr", "2a", 0, 0, 0], ["Cr", "4i", 0.2956, 0, 0.6591], ["Cr", "4i", 0.3436, 0, 0.0245], ["Se", "4i", 0.0862, 0, 0.8221], ["Se", "4i", 0.1698, 0, 0.4964], ["Se", "4i", 0.2379, 0, 0.1569], ["Se", "4i", 0.4248, 0, 0.8437]], "relaxed_in": "r²SCAN", "starting_structure": "a calculated one from the Open Quantum Materials Database"}, "ground_state": {"method": "r²SCAN", "program": "our DFT code", "energy_above_hull_meV_per_atom": 14, "magnetic_order": "ferromagnetic"}, "notes_on_the_results": {"notes": ["Within 1.5 eV of the Fermi level the density of states, per eV and atom and averaged over about 0.1 eV, is highest (1.30) at −1.15 eV. Unaveraged, it is under 0.002, as in a gap or a very light band, from about +0.53 to +0.78 eV.", "The remaining notes are on the crystal's structure and ground state.", "Another structure of this formula, one from the Materials Project in space group C2/m too but with its atoms arranged differently, lies 9 meV per atom below the crystal."]}, "run_times": {"this_property": ["Our DFT code, r²SCAN single point with density of states (13 atoms, 400 k-points, 2,888-point k-mesh for the density of states, spin-polarised): 4.3 min on 16 vCPUs (AMD EPYC)."]}}